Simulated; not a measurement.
{"formula": "CsDy2Cu3S5", "space_group": "Cmcm", "property": "Bader charges", "method": {"name": "r²SCAN, with Bader's analysis of the density", "program": "our DFT code", "known_error": "In our tests on ten compounds of lanthanides with 4f in the core, our DFT code's charge on the lanthanide was 0.03 to 0.08 e higher than VASP's, and no other element's differed by more."}, "notes": ["Sites are numbered by element in the order of the structure's list, and are given only where an element's atoms differ by 0.05 e or more.", "A Bader charge is not an oxidation state: in a salt it's usually smaller, and in an alloy it also counts how the atoms share the space.", "Our own script averages the atoms' charges, and gives any maximum of the density on a bond between two like atoms of a non-metal or metalloid to those atoms.", "The remaining notes are on the crystal's structure and ground state.", "Dy is calculated as trivalent, with its 4f electrons held in the core, so their moment and levels are left out. Its PAW file is pslibrary's, regenerated with an added f projector that was set by agreement with VASP.", "r²SCAN puts Cu's and Ag's filled d levels too high, so such a compound's gap is typically 0.6 to 1.1 eV too narrow, and can close."], "values": {"mean_charges_e": {"Cs": 0.8, "Dy": 1.92, "Cu": 0.46, "S": -1.2}, "charges_of_unlike_sites_e": {"Cu1": 0.41, "Cu2": 0.48, "S1": -1.15, "S2": -1.24, "S3": -1.18}, "mean_basin_volumes_Å3": {"Cs": 32.4, "Dy": 15.2, "Cu": 14.1, "S": 25.5}}, "structure": {"cell": {"a": 3.949, "b": 14.008, "c": 16.821}, "sites": [["Cs", "4c", 0, 0.0629, 0.25], ["Dy", "8f", 0, 0.1926, 0.5917], ["Cu", "4c", 0, 0.3421, 0.25], ["Cu", "8f", 0, 0.4168, 0.5356], ["S", "4c", 0, 0.7698, 0.25], ["S", "8f", 0, 0.1683, 0.0679], ["S", "8f", 0, 0.4379, 0.1076]], "relaxed_in": "r²SCAN", "starting_structure": "a measured one from the Crystallography Open Database"}, "ground_state": {"method": "r²SCAN", "program": "our DFT code", "energy_above_hull_meV_per_atom": 0, "magnetic_order_without_4f_moments": "none"}, "run_times": {"this_property": ["Our DFT code, r²SCAN single point with Bader charges (22 atoms, 96 k-points): 21 s on 16 vCPUs (AMD EPYC)."]}}